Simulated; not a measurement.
{"formula": "Pd2ZrAl", "space_group": "Fm-3m", "property": "relaxed structure and ground state", "method": {"name": "vdW-DF2", "program": "VASP 6.6.1", "in_general": "The crystal is relaxed with density functional theory in VASP, a plane-wave PAW code, using vdW-DF2, a nonlocal van der Waals functional, with spin. DFT starts from a learned potential's guess (PET-MAD or PET-OMat) where that lies near the starting structure, and from the starting structure too where the guess goes far. A few collinear magnetic orders are tried wherever a moment survives, and the relaxation keeps the starting symmetry unless such an order lowers it. All this is at 0 K, for perfectly ordered crystals, without zero-point energy, spin–orbit coupling or a Hubbard U. VASP gives the energies, forces and stresses, and our own optimiser moves the atoms and the cell, with the stress corrected for the finite cutoff."}, "structure": {"cell": {"a": 6.606}, "sites": [["Pd", "8c", 0.25, 0.25, 0.25], ["Zr", "4a", 0, 0, 0], ["Al", "4b", 0.5, 0.5, 0.5]], "relaxed_in": "vdW-DF2", "starting_structure": "a calculated one from the Materials Project", "before_relaxation": {"space_group": "Fm-3m", "cell": {"a": 6.425}, "sites": [["Pd", "8c", 0.25, 0.25, 0.25], ["Zr", "4a", 0, 0, 0], ["Al", "4b", 0.5, 0.5, 0.5]]}}, "values": {"volume_Å3_per_atom": 18.02, "density_g_per_cm3": 7.63, "formation_energy_eV_per_atom": -0.759, "band_gap_eV": 0.0, "magnetic_order": "none"}, "notes_on_the_results": {"notes": ["Relaxed Pd₂ZrAl: space group Fm-3m, 4 atoms in the primitive cell, 18.02 Å³ per atom, 7.63 g/cm³", "Neighbours: Pd has 4 Zr at 2.86 Å, 4 Al at 2.86 Å and 6 Pd at 3.30 Å. Zr has 8 Pd at 2.86 Å and 6 Al at 3.30 Å. Al has 8 Pd at 2.86 Å and 6 Zr at 3.30 Å.", "Formation energy: −0.759 eV per atom, from fcc Pd (space group Fm-3m, ferromagnetic in vdW-DF2, unlike the real metal), hcp Zr (space group P6_3/mmc) and fcc Al (space group Fm-3m).", "Magnetism: no moments. No lower state came from starting with parallel spins.", "Band gap (vdW-DF2): none, so it is a metal. The density of states at the Fermi level, averaged over about 0.1 eV, is 0.75 per eV per atom."]}, "run_times": {"this_calculation": ["VASP, vdW-DF2 single point, 3 runs (4 atoms, light settings): from 15 s (7×7×7 k-mesh) to 43 s (7×7×7 k-mesh, spin-polarised) on 16 vCPUs (AMD EPYC), summing to 80 s.", "The learned potential PET-OMat, finite-difference Hessian to precondition DFT's relaxation, 2 runs (4 atoms): 9 s each on 4 vCPUs (Intel Xeon).", "VASP, vdW-DF2 relaxation, 2 runs (4 atoms, 3 steps): 64 s (7×7×7 k-mesh) and 91 s (12×12×12 k-mesh) on 16 vCPUs (AMD EPYC).", "VASP, vdW-DF2 single point with band energies (4 atoms, 9×9×9 k-mesh, bands at 68 k-points): 31 s on 16 vCPUs (AMD EPYC).", "Together these used 72 vCPU-minutes."]}}